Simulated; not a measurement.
{"material": "Li(110) on VSi-ended V₃Si(001) (A15 structure)", "family": "metal films on silicides and a germanide", "design": {"metal": "Li(110)", "substrate": "V3Si(001):VSi"}, "interface": "Li(110) on VSi-ended V₃Si(001) (A15 structure)", "metal_structure": "bcc", "model": "A clean film on a clean face, at 0 K. It is strained to a common cell with at least six of its atoms to a layer, and never to a smaller one or a multiple of that, even where the two lattices match, so it usually meets the face at many different sites. The work of adhesion is the work to part them, or twice the metal's surface energy if that is less. The contact angle follows from it by the Young–Dupré equation.", "method": "r²SCAN+rVV10 with PAW at 450 eV, in the DFT code. The learned potential PET-MAD searched for the face's reconstruction and the film's placing, and DFT relaxed the lowest that it found, with the ceramic's lower half held and the film's outer layers rigid. There is no dipole correction. Each material's crystal and surface energy, and an insulator's band edges, were calculated once beforehand, and aren't among this design's timed runs.", "check_against_measurements": {"summary": "No measurement of wetting was found for these crystals, so the values are unchecked. On insulating oxides and halides, the same method's changes were 0.73 J/m² off, against 0.84 for predicting none.", "properties": {}}, "warnings": ["This face's ending names its highest atoms, or an ionic crystal's highest cation, which needn't make up its whole outer plane."], "work_of_adhesion_J_per_m2": 1.1, "work_to_part_J_per_m2": 2.12, "work_to_part_before_sides_relax_J_per_m2": 2.25, "work_to_part_by_PET_MAD_J_per_m2": 1.96, "given_back_as_sides_relax_J_per_m2": {"film": 0.1, "ceramic": 0.03}, "contact_angle_degrees": 0, "metal_surface_energy_J_per_m2": 0.55, "ceramic_surface_energy_mean_of_both_faces_J_per_m2": 2.97, "first_layer_above_highest_ceramic_atom_angstrom": 2.2, "first_layer_to_nearest_ceramic_atom": {"Li–V": {"least_angstrom": 2.67, "mean_angstrom": 2.73, "film_atoms": 8, "film_atoms_near_the_least": 8, "near_means_within_angstrom": 0.35}, "Li–Si": {"least_angstrom": 2.71, "mean_angstrom": 2.82, "film_atoms": 8, "film_atoms_near_the_least": 8, "near_means_within_angstrom": 0.35}}, "in_the_top_angstrom_of_a_cell_of_the_bare_face": "1 Si and 3 V", "area_angstrom2": 65.4, "film_principal_strains": [0.0079, -0.0498], "angle_as_laid_between_film_shortest_in_plane_bond_and_face_shortest_repeat_degrees": 36.9, "k_mesh": [5, 2, 1], "crystals": ["V₃Si is indexed in Pm-3n, with a = 4.668 Å, as DFT relaxed it. It started from the Crystallography Open Database's entry 2300555, which PET-MAD relaxed first."], "structure_relaxed_by_PET_MAD": {"cell_angstrom": [[4.668, 0.0, 0.0], [0.0, 14.005, 0.0], [0.0, 0.0, 28.75]], "elements": ["V", "V", "V", "V", "V", "V", "Si", "Si", "Si", "V", "V", "V", "V", "V", "V", "V", "V", "V", "Si", "Si", "Si", "V", "V", "V", "V", "V", "V", "V", "V", "V", "Si", "Si", "Si", "V", "V", "V", "V", "V", "V", "V", "V", "V", "Si", "Si", "Si", "V", "V", "V", "Li", "Li", "Li", "Li", "Li", "Li", "Li", "Li", "Li", "Li", "Li", "Li", "Li", "Li", "Li", "Li", "Li", "Li", "Li", "Li", "Li", "Li", "Li", "Li", "Li", "Li", "Li", "Li", "Li", "Li", "Li", "Li"], "positions_angstrom": [[2.475, 10.508, 13.477], [2.292, 1.203, 13.472], [2.23, 5.824, 13.478], [2.25, 12.855, 13.478], [2.269, 3.466, 13.47], [2.477, 8.168, 13.48], [4.612, 0.033, 13.583], [4.59, 4.637, 13.582], [4.806, 9.339, 13.584], [4.691, 11.683, 12.594], [4.638, 2.335, 12.527], [4.685, 6.993, 12.596], [1.161, -0.005, 11.269], [1.158, 4.674, 11.274], [1.193, 9.338, 11.231], [3.494, 0.006, 11.241], [3.49, 4.662, 11.236], [3.527, 9.336, 11.292], [2.345, 11.674, 11.249], [2.318, 2.334, 11.226], [2.342, 7.0, 11.249], [0.01, 11.672, 10.131], [-0.011, 2.335, 10.116], [0.008, 7.004, 10.131], [2.334, 10.504, 8.934], [2.334, 1.167, 8.934], [2.334, 5.836, 8.934], [2.334, 12.838, 8.934], [2.334, 3.501, 8.934], [2.334, 8.17, 8.934], [0.0, 0.0, 8.934], [0.0, 4.668, 8.934], [0.0, 9.337, 8.934], [4.668, 11.671, 7.685], [4.668, 2.334, 7.685], [4.668, 7.002, 7.685], [1.12, 0.0, 6.643], [1.12, 4.669, 6.643], [1.12, 9.337, 6.643], [3.548, 14.005, 6.643], [3.548, 4.668, 6.643], [3.548, 9.336, 6.643], [2.334, 11.671, 6.595], [2.334, 2.334, 6.595], [2.334, 7.002, 6.595], [0.0, 11.671, 5.5], [0.0, 2.334, 5.5], [0.0, 7.002, 5.5], [1.037, 7.705, 15.643], [3.404, 9.417, 15.953], [0.972, 11.106, 15.574], [3.632, 12.796, 15.747], [1.406, 14.62, 15.965], [4.114, 16.39, 15.283], [1.444, 18.184, 15.969], [3.701, 6.034, 15.675], [1.318, 5.99, 18.318], [3.626, 7.648, 18.348], [1.243, 9.422, 18.308], [3.619, 11.173, 18.365], [1.302, 12.828, 18.316], [3.696, 14.682, 18.278], [1.36, 16.412, 18.416], [3.706, 18.153, 18.262], [1.351, 7.657, 20.794], [3.686, 9.408, 20.794], [1.351, 11.159, 20.794], [3.686, 12.909, 20.794], [1.351, 14.66, 20.794], [3.686, 16.411, 20.794], [1.351, 18.161, 20.794], [3.686, 5.907, 20.794], [1.351, 5.907, 23.25], [3.686, 7.657, 23.25], [1.351, 9.408, 23.25], [3.686, 11.159, 23.25], [1.351, 12.909, 23.25], [3.686, 14.66, 23.25], [1.351, 16.411, 23.25], [3.686, 18.161, 23.25]]}, "structure_relaxed_by_DFT": {"cell_angstrom": [[4.668, 0.0, 0.0], [0.0, 14.005, 0.0], [0.0, 0.0, 28.75]], "elements": ["V", "V", "V", "V", "V", "V", "Si", "Si", "Si", "V", "V", "V", "V", "V", "V", "V", "V", "V", "Si", "Si", "Si", "V", "V", "V", "V", "V", "V", "V", "V", "V", "Si", "Si", "Si", "V", "V", "V", "V", "V", "V", "V", "V", "V", "Si", "Si", "Si", "V", "V", "V", "Li", "Li", "Li", "Li", "Li", "Li", "Li", "Li", "Li", "Li", "Li", "Li", "Li", "Li", "Li", "Li", "Li", "Li", "Li", "Li", "Li", "Li", "Li", "Li", "Li", "Li", "Li", "Li", "Li", "Li", "Li", "Li"], "positions_angstrom": [[2.449, 10.514, 13.473], [2.299, 1.168, 13.467], [2.284, 5.849, 13.493], [2.308, 12.831, 13.492], [2.283, 3.502, 13.465], [2.447, 8.158, 13.477], [4.641, 0.022, 13.557], [4.621, 4.647, 13.553], [4.78, 9.34, 13.55], [4.702, 11.681, 12.595], [4.64, 2.335, 12.534], [4.693, 6.996, 12.599], [1.167, -0.006, 11.254], [1.164, 4.675, 11.257], [1.196, 9.338, 11.22], [3.494, 0.003, 11.238], [3.49, 4.666, 11.232], [3.52, 9.336, 11.27], [2.351, 11.673, 11.227], [2.318, 2.335, 11.224], [2.347, 7.001, 11.227], [0.015, 11.671, 10.095], [-0.014, 2.334, 10.087], [0.011, 7.003, 10.095], [2.334, 10.504, 8.934], [2.334, 1.167, 8.934], [2.334, 5.836, 8.934], [2.334, 12.838, 8.934], [2.334, 3.501, 8.934], [2.334, 8.17, 8.934], [0.0, 0.0, 8.934], [0.0, 4.668, 8.934], [0.0, 9.337, 8.934], [4.668, 11.671, 7.685], [4.668, 2.334, 7.685], [4.668, 7.002, 7.685], [1.12, 0.0, 6.643], [1.12, 4.669, 6.643], [1.12, 9.337, 6.643], [3.548, 14.005, 6.643], [3.548, 4.668, 6.643], [3.548, 9.336, 6.643], [2.334, 11.671, 6.595], [2.334, 2.334, 6.595], [2.334, 7.002, 6.595], [0.0, 11.671, 5.5], [0.0, 2.334, 5.5], [0.0, 7.002, 5.5], [0.968, 7.723, 15.653], [3.332, 9.411, 15.977], [0.9, 11.104, 15.577], [3.658, 12.888, 15.82], [1.438, 14.607, 15.993], [4.146, 16.39, 15.298], [1.476, 18.193, 15.998], [3.724, 5.937, 15.758], [1.322, 5.98, 18.312], [3.619, 7.64, 18.348], [1.231, 9.418, 18.295], [3.614, 11.172, 18.361], [1.31, 12.831, 18.311], [3.7, 14.689, 18.284], [1.364, 16.405, 18.398], [3.71, 18.137, 18.278], [1.349, 7.658, 20.781], [3.683, 9.408, 20.781], [1.349, 11.159, 20.781], [3.683, 12.91, 20.781], [1.349, 14.66, 20.781], [3.683, 16.411, 20.781], [1.349, 18.162, 20.781], [3.683, 5.907, 20.781], [1.349, 5.907, 23.238], [3.683, 7.658, 23.238], [1.349, 9.408, 23.238], [3.683, 11.159, 23.238], [1.349, 12.91, 23.238], [3.683, 14.66, 23.238], [1.349, 16.411, 23.238], [3.683, 18.162, 23.238]]}, "work_of_adhesion_is_capped": "The calculated work to part is larger than the metal's own work of cohesion, so the work of adhesion is the latter. The work to part is the interface's, and a margin of under about 0.1 J/m² doesn't settle which would break first.", "run_times": ["search of a film's placings with PET-MAD (80 atoms): 54 s on 16 vCPUs (AMD EPYC).", "r²SCAN+rVV10 relaxation of a slab, 5 runs (32 to 80 atoms): 50 to 190 s each on 16 vCPUs (AMD EPYC, Intel Xeon)."]}